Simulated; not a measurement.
{"formula": "Ag2CuTeS4", "space_group": "I-4", "property": "Bader charges", "method": {"name": "r²SCAN, with Bader's analysis of the density", "program": "our DFT code", "known_error": "In our tests on over 100 crystals, our DFT code's and VASP's mean charges of an element differed by 0.01 e in the median, and by about 0.3 e at most, in perchlorates, where our DFT code's match a calculation with all the electrons."}, "notes": ["A Bader charge is not an oxidation state: in a salt it's usually smaller, and in an alloy it also counts how the atoms share the space.", "Our own script averages the atoms' charges, and gives any maximum of the density on a bond between two like atoms of a non-metal or metalloid to those atoms.", "Electrons between the atoms, as in an electride, count as an atom's unless the density has a maximum there.", "The values leave out spin–orbit coupling."], "values": {"mean_charges_e": {"Ag": 0.45, "Cu": 0.61, "Te": 1.14, "S": -0.66}, "mean_basin_volumes_Å3": {"Ag": 21.9, "Cu": 13.6, "Te": 24.9, "S": 25.3}}, "structure": {"cell": {"a": 5.773, "c": 11.007}, "sites": [["Ag", "2a", 0, 0, 0], ["Ag", "2c", 0, 0.5, 0.25], ["Cu", "2b", 0, 0, 0.5], ["Te", "2d", 0, 0.5, 0.75], ["S", "8g", 0.2297, 0.2329, 0.6146]], "relaxed_in": "r²SCAN", "starting_structure": "a calculated one from the Alexandria database"}, "ground_state": {"method": "r²SCAN", "program": "our DFT code", "energy_above_hull_meV_per_atom": 113, "magnetic_order": "none"}, "run_times": {"this_property": ["Our DFT code, r²SCAN single point with Bader charges (8 atoms, 576 k-points): 44 s on 4 vCPUs (Intel Xeon)."]}}